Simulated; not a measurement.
{"formula": "ZrNiRhPt", "space_group": "Pmmm", "property": "magnetic moments under pressure", "method": {"name": "r²SCAN, from cells of slightly less and more volume with the shape and atoms relaxed, at 0 K", "program": "dft", "known_error": "In our tests of r²SCAN on three strongly magnetic metals, the net moment's fall with pressure was within 12% of the measured one in two of them, but three times too small in YFe₂, and in 29 crystals whose d ln m/d ln V was 1 or more, another meta-GGA found no magnetic order in half, and typically differed by a factor of two in the rest."}, "notes": ["The values leave out spin–orbit coupling.", "The remaining notes are on the crystal's structure and ground state.", "r²SCAN can give a metal moments that are too large, or that the real one lacks, and can choose the wrong order."], "structure": {"cell": {"a": 3.818, "b": 3.862, "c": 4.025}, "sites": [["Zr", "1a", 0, 0, 0], ["Ni", "1g", 0, 0.5, 0.5], ["Rh", "1f", 0.5, 0.5, 0], ["Pt", "1d", 0.5, 0, 0.5]], "relaxed_in": "r²SCAN", "starting_structure": "a calculated one from the Alexandria database"}, "values": {"log_moment_slope_with_log_volume": 1.78, "hydrostatic_bulk_modulus_GPa": 216}, "ground_state": {"method": "r²SCAN", "program": "dft", "energy_above_hull_meV_per_atom": 0, "magnetic_order": "ferromagnetic"}, "notes_on_the_results": {"notes": ["With 2% less and more volume (steps of 0.02 in ln V), and the shape and atoms relaxed, in the same magnetic order, the pressure changes by +4.52 and −4.11 GPa, which is a bulk modulus of 216 GPa. Each 1% of volume changes a by 0.29%, b by 0.38% and c by 0.34%.", "The integral of the spin density's size, which is 0.26 μB per atom, changes by −3.50% when squeezed and by +3.61% when stretched, so d ln m/d ln V is 1.78. The net moment changes by −0.013 and +0.013 μB per formula unit."]}, "run_times": {"this_property": ["r²SCAN relaxation in a fixed cell, 6 runs (4 atoms, 3,456 k-points, spin-polarised, 1 step): 17 to 22 s each on 16 vCPUs (AMD EPYC), summing to 1.8 min."]}}